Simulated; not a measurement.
{"formula": "La5CoGa", "space_group": "C2/c", "property": "orbital make-up of the electronic states", "method": {"name": "r²SCAN, with Löwdin's projections of the states", "program": "our DFT code", "known_error": "In our tests on 61 crystals, our DFT code and VASP agreed within 0.05 eV on a centre and 1 point on a share nine times in ten, but another choice of orbitals often changes a share by 10 to 60% of itself, and typically moves a centre by 0.1 eV, or by 0.3 for an early metal's d and 0.7 for a metal's p."}, "notes": ["Our DFT code projects the states on free atoms' orbitals, made orthogonal by Löwdin's method, and our own script averages over energy, so counts and shares are approximate.", "A shell's centre is the mean energy of the middle 80% of its filled states, over all its element's atoms, and its marks are the means around their 10% and 90% points. Its count includes its share of the bonds, so a formally empty shell has one too.", "Energies are from the Fermi level, and states are counted down to −12 eV, or −17 for La 5d, Ga 4s and Ga 4p. A shell may have gaps between its marks, so its centre is a mean and needn't be a level. Weight in a distant band can pull a mark far out, and the centre too.", "Densities of states are of both spins, and are converged to about 5%, except beside narrow peaks and in dips. Those at the Fermi level are averaged over about 0.1 eV, so beside a steep edge they take in its tail.", "The rest of the states lies in shells that aren't named, such as most elements' outer s, or in no orbital, as between the atoms. Most metals' empty p shells aren't projected on, so their neighbours' counts and shares take in part of that weight.", "The d shell of La is wide enough to take in part of the neighbours' states, so its weight in the filled states and at the Fermi level can be too high.", "The f shell of La is empty in the free atom, so its count is mixed in from other states, and its weight in the filled states and at the Fermi level depends much on the projection.", "The remaining notes are on the crystal's structure and ground state.", "r²SCAN puts the magnetic metals Cr, Fe and Co too low in energy beside many of their compounds, so one that has been made can seem unstable, most of all where that element is among its competing phases."], "caution": "The crystal's structure or ground state is in some doubt; see the notes after the results.", "structure": {"cell": {"a": 10.338, "b": 7.205, "c": 11.677, "beta": 105.55}, "sites": [["La", "4e", 0, 0.0412, 0.25], ["La", "8f", 0.103, 0.309, 0.5415], ["La", "8f", 0.2373, 0.2143, 0.1405], ["Co", "4a", 0, 0, 0], ["Ga", "4e", 0, 0.472, 0.25]], "relaxed_in": "r²SCAN", "starting_structure": "a calculated one from the Alexandria database"}, "values": {"filled_shells": {"La 5d": {"electrons_per_atom": 2.3, "centre_eV": -1.37, "lower_mark_eV": -3.1, "upper_mark_eV": -0.3}, "La 4f": {"electrons_per_atom": 0.2, "centre_eV": -1.14, "lower_mark_eV": -2.3, "upper_mark_eV": -0.2}, "Co 3d": {"electrons_per_atom": 7.9, "centre_eV": -1.9, "lower_mark_eV": -2.4, "upper_mark_eV": -1.0}, "Ga 4s": {"electrons_per_atom": 1.2, "centre_eV": -5.81, "lower_mark_eV": -6.0, "upper_mark_eV": -5.2}, "Ga 4p": {"electrons_per_atom": 2.1, "centre_eV": -1.3, "lower_mark_eV": -2.2, "upper_mark_eV": -0.4}}, "states_at_the_fermi_level_per_eV_per_atom": 0.83, "mean_states_per_eV_per_atom_in_ranges_from_the_fermi_level": {"−1.5 to 0 eV": 1.09, "−0.3 to 0 eV": 0.84, "0 to 0.3 eV": 0.91, "0 to 1.5 eV": 1.33}, "shares_at_the_fermi_level_percent": {"La 5d": 66, "La 4f": 8, "Co 3d": 7, "Ga 4p": 7, "the rest": 11}, "states_at_the_fermi_level_per_eV_per_atom_of_its_element": {"La 5d": 0.77, "La 4f": 0.094, "Co 3d": 0.41, "Ga 4s": 0.02, "Ga 4p": 0.4}}, "ground_state": {"method": "r²SCAN", "program": "our DFT code", "energy_above_hull_meV_per_atom": 99, "magnetic_order": "ferromagnetic", "kind_of_order_is_decided_in_this_method": false}, "notes_on_the_results": {"notes": ["Within 1.5 eV of the Fermi level the density of states, per eV and atom and averaged over about 0.1 eV, is highest (2.04) at the upper end of that range. Within 1.5 eV of the Fermi level it is lowest (0.80) at −0.10 eV.", "The remaining notes are on the crystal's structure and ground state.", "DFT often gives a metal weak moments that the real one lacks, so this one's may not be real."]}, "run_times": {"this_property": ["Our DFT code, r²SCAN single point with density of states, 2 runs (14 atoms, 726-point k-mesh for the density of states, spin-polarised): 7.1 min (144 k-points) and 10 min (405 k-points) on 16 vCPUs (Intel Xeon)."]}}